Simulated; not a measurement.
{"formula": "Mg5Rh", "space_group": "C2/m", "property": "orbital make-up of the electronic states", "method": {"name": "r²SCAN, with Löwdin's projections of the states", "program": "our DFT code", "known_error": "In our tests on 61 crystals, our DFT code and VASP agreed within 0.05 eV on a centre and 1 point on a share nine times in ten, but another choice of orbitals often changes a share by 10 to 60% of itself, and typically moves a centre by 0.1 eV, or by 0.3 for an early metal's d and 0.7 for a metal's p."}, "notes": ["Our DFT code projects the states on free atoms' orbitals, made orthogonal by Löwdin's method, and our own script averages over energy, so counts and shares are approximate.", "A shell's centre is the mean energy of the middle 80% of its filled states, over all its element's atoms, and its marks are the means around their 10% and 90% points. Its count includes its share of the bonds, so a formally empty shell has one too.", "Energies are from the Fermi level, and states are counted down to −12 eV. A shell may have gaps between its marks, so its centre is a mean and needn't be a level. Weight in a distant band can pull a mark far out, and the centre too.", "Densities of states are of both spins, and are converged to about 5%, except beside narrow peaks and in dips. Those at the Fermi level are averaged over about 0.1 eV, so beside a steep edge they take in its tail."], "caution": "Some of these results are doubtful; see the notes after them.", "structure": {"cell": {"a": 10.665, "b": 3.252, "c": 7.167, "beta": 110.28}, "sites": [["Mg", "2a", 0, 0, 0], ["Mg", "4i", 0.3385, 0, 0.2057], ["Mg", "4i", 0.357, 0, 0.6409], ["Rh", "2c", 0, 0, 0.5]], "relaxed_in": "r²SCAN", "starting_structure": "a calculated one from the Alexandria database"}, "values": {"filled_shells": {"Rh 4d": {"electrons_per_atom": 9.0, "centre_eV": -2.21, "lower_mark_eV": -3.4, "upper_mark_eV": -1.2}}, "states_at_the_fermi_level_per_eV_per_atom": 0.32, "mean_states_per_eV_per_atom_in_ranges_from_the_fermi_level": {"−1.5 to 0 eV": 0.47, "−0.3 to 0 eV": 0.32, "0 to 0.3 eV": 0.33, "0 to 1.5 eV": 0.33}, "shares_at_the_fermi_level_percent": {"Rh 4d": 19, "the rest": 81}, "states_at_the_fermi_level_per_eV_per_atom_of_its_element": {"Rh 4d": 0.36}}, "ground_state": {"method": "r²SCAN", "program": "our DFT code", "energy_above_hull_meV_per_atom": 42, "magnetic_order": "none"}, "notes_on_the_results": {"notes": ["Within 1.5 eV of the Fermi level the density of states, per eV and atom and averaged over about 0.1 eV, is highest (0.96) at the lower end of that range. Within 1.5 eV of the Fermi level it is lowest (0.28) at +0.55 eV.", "The rest of the states lies in shells that aren't named, such as most elements' outer s, or in no orbital, as between the atoms. At the Fermi level it is so large that the named shells are a poor description. Most metals' empty p shells aren't projected on, so their neighbours' counts and shares take in part of that weight.", "The remaining notes are on the crystal's structure and ground state.", "Learned potentials relaxed some other structures of this formula and put them higher, and DFT didn't calculate them, so one may still be lower."]}, "run_times": {"this_property": ["Our DFT code, r²SCAN single point with density of states (6 atoms, 726 k-points, 4,410-point k-mesh for the density of states): 26 s on 16 vCPUs (AMD EPYC)."]}}